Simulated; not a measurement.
{"formula": "Ag3Co(CN)6", "space_group": "P-31m", "property": "effective masses", "method": {"name": "r²SCAN without spin–orbit coupling or phonons, as the bare bands' conductivity masses, averaged over each edge's carriers at 300 K", "program": "The DFT code and BoltzTraP2 26.3.1", "known_error": "We have no test on the edges of a gap that may lie between d levels, whose masses depend strongly on the functional."}, "notes": ["A carrier's mass is the harmonic mean over directions.", "The distance to the next band is the least at one k-point, among the states within 0.1 eV of the edge.", "Spin–orbit coupling splits a degenerate valence top, and can make the holes' density-of-states mass lighter.", "The remaining notes are on the crystal's structure and ground state.", "The gap in r²SCAN is typically 20 to 30% too narrow, by our tests."], "caution": "Some of these results are doubtful; see the notes after them.", "values": {"electron_mass_mₑ": 1.6, "electron_masses_by_direction_mₑ": {"in the ab plane": 2.5, "along c": 0.93}, "electron_density_of_states_mass_mₑ": 5.2, "effective_density_of_conduction_states_at_300_K_per_cm3": 3e+20, "conduction_bottom_at": "L", "distance_to_the_next_conduction_band_eV": 0.0, "hole_mass_mₑ": 2.3, "hole_masses_by_direction_mₑ": {"in the ab plane": 1.9, "along c": 4.1}, "hole_density_of_states_mass_mₑ": 3.9, "effective_density_of_valence_states_at_300_K_per_cm3": 1.9e+20, "valence_top_at": "A", "distance_to_the_next_valence_band_eV": 0.0}, "structure": {"cell": {"a": 6.658, "c": 7.411}, "sites": [["Ag", "3f", 0.5, 0, 0], ["Co", "1b", 0, 0, 0.5], ["C", "6k", 0.2218, 0, 0.3462], ["N", "6k", 0.3455, 0, 0.2366]], "relaxed_in": "r²SCAN", "starting_structure": "a calculated one from the Materials Project"}, "ground_state": {"method": "r²SCAN", "program": "dft", "energy_above_hull_meV_per_atom": 370, "magnetic_order": "none"}, "notes_on_the_results": {"notes": ["Two bands meet at the valence top.", "HSE06 puts the conduction bottom at Γ, so the electrons' masses may differ from these.", "The remaining notes are on the crystal's structure and ground state.", "The crystal's relaxation moved far from the starting structure."]}, "run_times": {"this_property": ["r²SCAN single point with band energies, 2 runs (16 atoms, 48 k-points): 9 s (bands at 11 k-points) and 15 s (bands at 40 k-points) on 4 vCPUs (AMD EPYC).", "r²SCAN single point with band energies, 4 runs (16 atoms, 48 k-points): from 11 s (bands at 254 k-points) to 14 s (bands at 320 k-points) on 16 vCPUs (AMD EPYC), summing to 50 s.", "BoltzTraP2, band interpolation and Boltzmann transport (16 atoms, 5 bands, 512 irreducible k-points): 27 s on 4 vCPUs (AMD EPYC).", "Together these used 17 vCPU-minutes."]}}